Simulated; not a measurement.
{"step": "O–H → H on another O, sought towards the channel's middle, in a cell of charge +1", "site": "one of the stack's own O atoms", "place": "1.0 Å into the amorphous Al₂O₃ from interface 2, β-Ga₂O₃(-201) over amorphous Al₂O₃", "stack": "amorphous Al₂O₃ on β-Ga₂O₃(-201)", "series": ["a proton's hop in amorphous Al₂O₃, towards the channel's middle, in a stack of amorphous Al₂O₃ on β-Ga₂O₃(-201), by its depth at interface 2, β-Ga₂O₃(-201) over amorphous Al₂O₃"], "model": "The clean cell has 270 atoms and is 10.6 × 10.6 Å in the plane. It repeats 14 Å of β-Ga₂O₃ and 11 Å of amorphous Al₂O₃, with no vacuum. The periodic stack has 14 Å of β-Ga₂O₃(-201), at its own lattice, and 11 Å of amorphous Al₂O₃, with two abrupt interfaces and no hydrogen. The glass was melted and quenched between the crystal's faces, with springs to keep the crystal whole, on the learned potential NEP89, and then annealed on the learned potential PET-MAD, while a restraint kept the layers from polarising along the normal. This one was chosen from 8 that r²SCAN relaxed, by their energies, gaps, built-in fields and odd coordinations. r²SCAN aged it by keeping whichever of 350 local disturbances lowered it, and relaxed its atoms and its period. It keeps a mean in-plane tension of 4 GPa, the interfaces' own included. It is one model of many possible local structures. The Al₂O₃ has partly ordered, following the crystal, with its O in five planes, so it is no true glass, though its band edges are taken as the glass's.", "method": "Plane-wave PAW DFT in our DFT code, with waves that fade out about a cutoff of 510 eV and end at 561, the one k-point (¼, ¼, ¼) and 0.01 eV of Gaussian smearing. A model of springs sketched routes for this step, with its possible partners and the sides from which they meet. A learned potential followed those, and proposed 4 routes. The meta-GGA r²SCAN took a single point at each one's top, and relaxed the ends of the lowest 3, with all atoms free in a fixed lattice. It ran a climbing-image nudged elastic band of five inner images on 3 of them, and the one with about the lowest top is given, with a preference for the named bonds and for low ends. The screened hybrid HSE06 then relaxed that route's ends and band again. The values in the double range-separated hybrid HISS are single points on HSE06's structures. A charge's periodic images are removed by this study's own solution of Komsa and Pasquarello's model for layered dielectrics. A band edge is the bulk's in the same functional, lined up by the potential in its layer. Every functional's start, top and end were solved with a search for lower electronic states. This is one step at one site of one model, and another mechanism can be lower. The energies have no vibrations, tunnelling or temperature.", "known_errors": "Against 10 measured activation energies of H₂'s reaction with dangling bonds and of the H's loss, with zero-point terms, HSE06 was 0.35 eV off on average (16% of their size). That missed our marks, but beat predicting no change between like cases. The others' mean misses were: HISS 0.36 eV (17%), r²SCAN 0.39 eV (18%). At the Si and Ge of a channel, its barriers counted from H₂ in the gas were on average 0.33 eV too low (21%), and its energies to free an H atom 0.48 eV too high (18%). Some of the measured barriers count from H₂ dissolved in the oxide, which could move that first error by 0.1 eV (6%) either way. Those are all in Si, SiGe, SiC or SiO₂, and no other material's, passivant's or step's energy was checked. In 162 cases drawn at random, a wider search from another seed found a top over 0.1 eV lower in r²SCAN for 11, by up to 1.05 eV (65% of its barrier). In 124 cases, VASP's r²SCAN barrier on the same structures differed by 0.01 eV on average (0.9%).", "conventions": "The reaction energy is the end's less the start's. Each is this route's own local minimum, with the reactants or the products side by side, and their lowest form can lie well under it. Atoms keep their numbers in the clean stack, but for added ones and the site's own H, which follow those, and z runs across the layers. Each near atom is given in one periodic image, so a bond may cross the cell's edge. An IAO charge is an atom's charge in our DFT code's intrinsic atomic orbitals. This thin cell's gap is wider than the bulk's, so it can hold a carrier on atoms that it would leave in a thick layer.", "bonds_in_HSE06": {"broken": ["Ga7–O127", "Ga13–O127", "O139–Al185", "O229–H271"], "formed": ["O127–H271"]}, "barrier_eV": {"HSE06": 0.81, "HISS": 0.89, "r²SCAN": 0.8}, "reverse_barrier_eV": {"HSE06": 0.51, "HISS": 0.61, "r²SCAN": 0.5}, "reaction_energy_eV": {"HSE06": 0.3, "HISS": 0.28, "r²SCAN": 0.3}, "agreement_of_the_functionals": {"spread_of_the_barrier": "0.09 eV, or 11% of HSE06's barrier", "all_give_the_reaction_energy_one_sign": true}, "paths": {"HSE06": {"distance_along_it_angstrom": [0.0, 0.41, 0.89, 1.28, 1.81, 2.23, 2.76], "uncorrected_energy_eV": [0.0, 0.06, 0.37, 0.83, 0.51, 0.36, 0.32], "lengths_angstrom": {"Ga7–O127": [2.07, 2.06, 2.1, 2.23, 2.31, 2.42, 2.49], "Ga13–O127": [2.09, 2.12, 2.14, 2.14, 2.29, 2.43, 2.5], "O127–H271": [2.38, 2.12, 1.68, 1.21, 0.99, 0.97, 0.97], "O139–Al185": [2.08, 1.99, 1.92, 1.95, 2.03, 2.14, 2.48], "O229–H271": [0.97, 0.97, 1.0, 1.27, 1.84, 2.18, 2.38]}}, "r²SCAN": {"distance_along_it_angstrom": [0.0, 0.39, 0.85, 1.27, 1.76, 2.2, 2.64], "uncorrected_energy_eV": [0.0, 0.06, 0.35, 0.82, 0.52, 0.36, 0.32], "lengths_angstrom": {"Ga7–O127": [2.08, 2.07, 2.12, 2.25, 2.33, 2.44, 2.5], "Ga13–O127": [2.09, 2.13, 2.14, 2.15, 2.28, 2.42, 2.46], "O127–H271": [2.38, 2.13, 1.71, 1.21, 0.99, 0.98, 0.97], "O139–Al185": [2.1, 2.01, 1.94, 1.97, 2.05, 2.17, 2.42], "O229–H271": [0.97, 0.97, 1.0, 1.29, 1.83, 2.18, 2.38]}}}, "hydrogen's_vibrations_in_r²SCAN": {"moving_atoms_with_all_others_held": ["H271"], "harmonic_modes_per_cm": {"start": [832, 985, 3508], "top": ["1043i", 1257, 1683], "end": [625, 988, 3512]}, "zero_point_energy_to_add_eV": {"barrier": {"H": -0.148, "D": -0.105}, "reverse_barrier": {"H": -0.135, "D": -0.096}, "reaction_energy": {"H": -0.012, "D": -0.009}}}, "rates": {"about": "Estimates as (kT/h) exp(−barrier/kT), with any zero-point term above, and with no entropy or tunnelling. They are for atoms that already lie as at that end, so the supply of a reactant isn't in them. A barrier under 0.15 eV has none, nor has a path with no top between its ends, or an end that is held or that lies over a dip. The isotope ratio is from the harmonic partition functions of the modes above. An error of 0.1 eV is a factor of 18 at 125 °C, and of 6 at 400 °C.", "forward at 125 °C": {"log10_per_second": {"HSE06": 4.5, "HISS": 3.5, "r²SCAN": 4.7}, "spread_in_decades": 1.2, "rate_over_that_with_D_for_every_moving_H": 3.9}, "forward at 400 °C": {"log10_per_second": {"HSE06": 8.2, "HISS": 7.6, "r²SCAN": 8.3}, "spread_in_decades": 0.7, "rate_over_that_with_D_for_every_moving_H": 2.4}, "reverse at 125 °C": {"log10_per_second": {"HSE06": 8.2, "HISS": 6.9, "r²SCAN": 8.3}, "spread_in_decades": 1.4, "rate_over_that_with_D_for_every_moving_H": 3.6}, "reverse at 400 °C": {"log10_per_second": {"HSE06": 10.3, "HISS": 9.6, "r²SCAN": 10.4}, "spread_in_decades": 0.8, "rate_over_that_with_D_for_every_moving_H": 2.4}}, "electrons_in_HSE06": {"gap of β-Ga₂O₃, eV": 4.19, "start": {"iao_charges": {"H271": 0.41, "O127": -0.79, "O229": -0.72}}, "top": {"iao_charges": {"H271": 0.38, "O127": -0.77, "O229": -0.82}}, "end": {"iao_charges": {"H271": 0.4, "O127": -0.72, "O229": -0.92}}}, "ends_in_HSE06": {"start": [{"atom": "H271", "bonds_angstrom": {"O229": 0.97}}, {"atom": "O127", "bonds_angstrom": {"Al185": 1.928, "Ga12": 2.039, "Ga7": 2.067, "Ga13": 2.091}, "bond_angles_degrees": [82.5, 92.2, 95.4, 100.0, 131.0, 136.6]}, {"atom": "O229", "bonds_angstrom": {"H271": 0.97, "Al151": 1.967, "Al192": 1.972, "Al185": 2.02}, "bond_angles_degrees": [93.5, 103.3, 104.5, 104.9, 112.5, 134.5]}], "end": [{"atom": "H271", "bonds_angstrom": {"O127": 0.969}}, {"atom": "O127", "bonds_angstrom": {"H271": 0.969, "Al185": 1.948, "Ga12": 2.14}, "bond_angles_degrees": [98.1, 102.0, 150.7]}, {"atom": "O229", "bonds_angstrom": {"Al185": 1.792, "Al192": 1.802, "Al151": 1.839}, "bond_angles_degrees": [95.9, 115.6, 138.1]}]}, "near_atoms_in_HSE06_angstrom": {"start": {"H271": [-0.72, -0.25, -0.62], "O127": [0.75, 0.55, 1.07], "O229": [-0.16, -0.94, -1.0], "Al185": [1.66, -0.55, -0.23], "Ga13": [-1.09, 0.29, 2.03], "O122": [-1.52, -1.6, 1.11], "O142": [-2.0, 1.32, 0.66], "Al192": [-0.92, -2.62, -0.3], "O135": [1.25, -2.05, 1.14], "Al151": [0.31, -0.29, -2.79], "O208": [1.85, 0.2, -1.96], "O218": [-1.05, 0.94, -2.7], "Ga7": [1.83, -0.6, 2.4], "Ga12": [1.02, 2.39, 1.9], "O139": [3.23, -0.15, 1.08], "O113": [0.08, -0.97, 3.23], "O141": [0.04, 3.43, 0.63], "O102": [-0.48, 1.84, 3.02], "O238": [-3.27, -0.1, -1.37], "Ga4": [-1.73, 3.16, 0.08], "O267": [0.5, -3.48, -1.02], "O257": [0.07, -1.95, -3.48], "O118": [2.27, 1.12, 3.22]}, "top, those over 0.1 Å from the start": {"H271": [0.0, 0.0, 0.0], "O127": [0.61, 0.51, 0.9], "O229": [-0.02, -0.88, -0.92], "Al185": [1.8, -0.6, -0.35], "O142": [-2.08, 1.35, 0.74], "Al192": [-0.85, -2.47, -0.33], "O139": [3.15, -0.2, 1.0], "O118": [2.21, 1.1, 3.14]}, "end, those over 0.1 Å from the start": {"H271": [0.05, 0.96, 0.17], "O127": [0.81, 0.72, 0.72], "O229": [-0.07, -1.06, -1.09], "Al185": [1.55, -0.67, -0.43], "Ga13": [-1.21, 0.26, 2.12], "Al192": [-0.89, -2.49, -0.37], "Al151": [0.25, -0.36, -2.77], "O208": [1.85, 0.17, -2.06], "Ga7": [1.94, -0.7, 2.42], "O139": [3.32, -0.12, 1.22]}}, "other_routes_in_r²SCAN": ["Its top lies 0.06 eV over the given one's.", "Its top lies 0.15 eV over the given one's."], "run_times": ["r²SCAN relaxation in our DFT code (270 atoms): 60 s on 16 vCPUs (AMD EPYC).", "r²SCAN single point with a search for lower states in our DFT code, 4 runs (270 to 271 atoms): 108 to 413 s each on 16 vCPUs (AMD EPYC, Intel Xeon).", "sketches of the reaction's routes from a model of springs: 5 s on 2 vCPUs (Intel Xeon).", "searches for saddles and their ends with a learned potential, and not DFT (271 atoms): 24 s on one shared H100.", "r²SCAN single point in our DFT code, 4 runs (271 atoms): 47 to 99 s each on 16 vCPUs (AMD EPYC, Intel Xeon, Intel Xeon 6975P-C).", "r²SCAN relaxation of a reaction's end in our DFT code, 6 runs (271 atoms): 107 to 168 s each on 16 vCPUs (AMD EPYC 9755, Intel Xeon, Intel Xeon 6975P-C, Intel Xeon Platinum 8488C).", "r²SCAN elastic band in our DFT code, 3 runs (271 atoms): 390 to 574 s each on 16 vCPUs (AMD EPYC).", "HSE06 relaxation in our DFT code (270 atoms): 278 s on 16 vCPUs (AMD EPYC).", "HSE06 single point with a search for lower states in our DFT code (270 atoms): 558 s on 32 vCPUs (AMD EPYC).", "HSE06 relaxation of a reaction's end in our DFT code, 2 runs (271 atoms): 476 to 964 s each on 16 vCPUs (AMD EPYC 9755, Intel Xeon).", "HSE06 elastic band in our DFT code (271 atoms): 1,980 s on 32 vCPUs (AMD EPYC).", "HSE06 single point with a search for lower states in our DFT code, 3 runs (271 atoms): 36 to 37 s each on one H100.", "HISS single point with a search for lower states in our DFT code, 3 runs (271 atoms): 51 to 57 s each on one H100.", "HISS single point with a search for lower states in our DFT code (270 atoms): 734 s on 32 vCPUs (AMD EPYC).", "r²SCAN displacements of hydrogen in our DFT code, 3 runs (271 atoms): 163 to 552 s each on 16 vCPUs (AMD EPYC, Intel Xeon)."]}